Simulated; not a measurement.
{"formula": "LaGe3", "space_group": "Cmcm", "property": "Bader charges", "method": {"name": "r²SCAN, with Bader's analysis of the density", "program": "our DFT code", "known_error": "In our tests on over 100 crystals, our DFT code's and VASP's mean charges of an element differed by 0.01 e in the median, and by about 0.3 e at most, in perchlorates, where our DFT code's match a calculation with all the electrons."}, "notes": ["Sites are numbered by element in the order of the structure's list, and are given only where an element's atoms differ by 0.05 e or more.", "A Bader charge is not an oxidation state: in a salt it's usually smaller, and in an alloy it also counts how the atoms share the space.", "Our own script averages the atoms' charges, and gives any maximum of the density on a bond between two like atoms of a non-metal or metalloid to those atoms.", "Electrons between the atoms, as in an electride, count as an atom's unless the density has a maximum there."], "values": {"mean_charges_e": {"La": 1.44, "Ge": -0.48}, "charges_of_unlike_sites_e": {"Ge1": -0.89, "Ge2": -0.29, "Ge3": -0.27}, "mean_basin_volumes_Å3": {"La": 22.5, "Ge": 23.5}}, "structure": {"cell": {"a": 4.122, "b": 22.647, "c": 3.983}, "sites": [["La", "4c", 0, 0.0872, 0.25], ["Ge", "4c", 0, 0.4669, 0.25], ["Ge", "4c", 0, 0.6942, 0.25], ["Ge", "4c", 0, 0.8031, 0.25]], "relaxed_in": "r²SCAN", "starting_structure": "a calculated one from the Alexandria database"}, "ground_state": {"method": "r²SCAN", "program": "our DFT code", "energy_above_hull_meV_per_atom": 79, "magnetic_order": "none"}, "run_times": {"this_property": ["Our DFT code, r²SCAN single point with Bader charges (8 atoms, 528 k-points): 43 s on 4 vCPUs (Intel Xeon)."]}}